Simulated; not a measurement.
{"formula": "Bi2NiSbO8", "space_group": "Cmmm", "property": "Mössbauer parameters", "of": {"nucleus": "121Sb"}, "method": {"name": "r²SCAN", "program": "dft", "known_error": "In our tests its isomer shifts missed 16 measured ones by 0.5 mm/s on average, and its quadrupole couplings missed 83 measured ones of various elements, three of them Sb's, by 10% in the median."}, "notes": ["The parameters are for atoms at rest. Velocities are for the γ ray of 37.13 keV. They are calculated without the U, on the structure and in the magnetic order that r²SCAN+U gave. The coupling is eQVzz, for the ground level's tabulated quadrupole moment Q of −543 mb (Stone, IAEA, INDC(NDS)-0833, 2021).", "The hyperfine field rests on the calculated magnetic order, leaves out its orbital and dipolar parts, and isn't given as a value. At Sb in Pd₂MnSb it was 15% too large (Phys. Rev. C 13, OSTI 7362589).", "The isomer shift is against InSb, from the density at the nucleus by a straight line that is fitted to the measured shifts of 16 sites. In our tests that line put InSb itself at +0.47 mm/s, and not at zero. How well it ranks similar crystals hasn't been tested.", "Spin–orbit coupling is left out, which can move the gradients at and beside Bi and Sb. In our tests it moved some heavy elements' by next to nothing, and Bi's in Bi₂Se₃ by over half.", "The gradients are those of the magnetic state, whose order, uneven filling of the orbitals or slight distortion can give a site a gradient or an asymmetry that the structure's symmetry forbids.", "The remaining notes are on the crystal's structure and ground state.", "r²SCAN+U can choose the wrong magnetic order, or give one to a crystal that really has none."], "caution": "The crystal's structure or ground state is in some doubt; see the notes after the results.", "values": {"sites": {"Sb": {"isomer_shift_mm_per_s": 7.07, "quadrupole_coupling_mm_per_s": 2.98, "Vzz_1e21_V_per_m2": -6.79, "asymmetry": 0.38, "Vzz_axis": "along c", "contact_hyperfine_field_T": null}}}, "structure": {"cell": {"a": 6.798, "b": 6.8, "c": 6.63}, "sites": [["Bi", "4k", 0, 0, 0.2437], ["Ni", "2b", 0.5, 0, 0], ["Sb", "2c", 0.5, 0, 0.5], ["O", "4i", 0, 0.2038, 0], ["O", "4j", 0, 0.2045, 0.5], ["O", "8o", 0.3158, 0, 0.2648]], "relaxed_in": "r²SCAN+U (U = 2.4 eV on Ni)", "starting_structure": "a calculated one from the Alexandria database"}, "ground_state": {"method": "r²SCAN+U", "program": "dft", "energy_above_hull_meV_per_atom": 74, "magnetic_order": "antiferromagnetic", "kind_of_order_is_decided_in_this_method": false}, "notes_on_the_results": {"notes": ["At Sb the calculation gives a contact hyperfine field of zero.", "By Löwdin's projections, Sb's valence shell holds 1.03 s and 1.76 p electrons, of which the p orbital along the axis of Vzz holds 0.58 electrons, and the two across it 0.59 each on average. These counts move charge from anions to cations, so they compare only between sites with like neighbours, and to about 0.03 electron. In our tests an imbalance of under 0.2 electron followed the gradient poorly. In a few test crystals an s electron was worth about −19 mm/s of shift, and a p electron +1.", "The remaining notes are on the crystal's structure and ground state.", "The magnetic order is undecided, since the lowest states are too close to rank with confidence.", "The electrons with a U may settle in several states, and this is the lowest that a search found in this cell.", "The crystal comes out as a metal with its U, which suits insulators: a U favours moments, and an order of charges or orbitals that would open a gap can be missed."]}, "run_times": {"this_property": ["r²SCAN single point (24 atoms, 32 k-points, spin-polarised): 39 s on 4 vCPUs (AMD EPYC).", "r²SCAN single point, 2 runs (24 atoms, 300 k-points, spin-polarised): 50 to 61 s each on 16 vCPUs (AMD EPYC).", "r²SCAN single point with electric field gradients, 2 runs (24 atoms, spin-polarised): 51 s (300 k-points) and 76 s (588 k-points) on 16 vCPUs (AMD EPYC).", "Together these used 66 vCPU-minutes."]}}